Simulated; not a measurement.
{"formula": "CdZnSi2P4", "space_group": "I-4", "property": "quasiparticle band gap", "method": {"name": "G₀W₀ from r²SCAN, without phonons or spin–orbit coupling, but for the values that name the coupling", "program": "dft", "known_error": "In our tests on 44 semiconductors without heavy atoms, none an oxide, G₀W₀ from r²SCAN missed the measured band gap by 0.15 eV on average, and was more often too wide."}, "notes": ["For the gap with spin–orbit coupling, each band edge is moved as the coupling moves it in r²SCAN.", "The DFT code gives the quasiparticle levels, and our own scripts extrapolate them in plane waves and k-points and interpolate them onto a denser mesh of k-points."], "caution": "Some of these results are doubtful; see the notes after them.", "structure": {"cell": {"a": 5.527, "c": 10.512}, "sites": [["Cd", "2a", 0, 0, 0], ["Zn", "2c", 0, 0.5, 0.25], ["Si", "2b", 0, 0, 0.5], ["Si", "2d", 0, 0.5, 0.75], ["P", "8g", 0.2183, 0.2385, 0.6304]], "relaxed_in": "r²SCAN", "starting_structure": "a calculated one from the Open Quantum Materials Database"}, "values": {"band_gap_eV": 2.25, "gap_type": "direct", "valence_top_at": "Γ", "conduction_bottom_at": "Γ", "least_direct_gap_eV": 2.25, "numerical_error_eV": 0.06, "quasiparticle_weight_at_valence_top": 0.77, "quasiparticle_weight_at_conduction_bottom": 0.8, "gap_between_the_same_states_in_r²SCAN_eV": 1.71, "gap_between_the_same_states_with_bare_exchange_eV": 7.0, "band_gap_with_spin_orbit_eV": 2.24, "least_direct_gap_with_spin_orbit_eV": 2.24}, "ground_state": {"method": "r²SCAN", "program": "dft", "energy_above_hull_meV_per_atom": 14, "band_gap_eV": 1.71, "magnetic_order": "none"}, "notes_on_the_results": {"notes": ["Those differ slightly, which adds to the error of any difference between the runs, and can by itself fail a check.", "On 64 k-points, with the screening and the empty bands cut off at 100 eV, G₀W₀'s gap is an unconverged 2.10 eV. Extrapolating the mesh, from 32 and 64 points, changes that by +0.01 eV. Extrapolating the basis, by runs with harder PAW files and cutoffs of up to 260 eV on a coarser mesh, and by a remainder that is fitted to higher cutoffs in small cells, changes it by +0.14 eV. The numerical error is about ±0.06 eV, mostly from the basis.", "Spin–orbit coupling changes r²SCAN's gap by under 0.02 eV."]}, "run_times": {"this_property": ["G₀W₀@r²SCAN quasiparticle energies with their ground state, 4 runs (8 atoms, 395 bands, 100 eV screening cutoff): from 7 s (4 k-points) to 47 s (4×4×4 k-mesh) on 4 vCPUs (AMD EPYC), summing to 97 s.", "G₀W₀@r²SCAN quasiparticle energies with their ground state, 3 runs (8 atoms, 4 k-points): from 38 s (426 bands, 105 eV screening cutoff) to 11 min (1,562 bands, 260 eV screening cutoff) on 4 vCPUs (AMD EPYC), summing to 13 min.", "r²SCAN single point with band energies, 2 runs (8 atoms, 4×4×4 k-mesh): 5 s (bands at 5 k-points) and 6 s (bands at 4 k-points) on 4 vCPUs (AMD EPYC).", "r²SCAN+SOC single point with band energies (8 atoms, 4×4×4 k-mesh, with a search for the band edges over many further k-points): 7 s on 16 vCPUs (AMD EPYC).", "Together these used 62 vCPU-minutes."]}}